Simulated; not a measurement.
{"formula": "Ba3NpPu2O9", "space_group": "P-3m1", "property": "altermagnetism and spin splitting", "method": {"name": "r²SCAN+U (U = 1 eV on Np and 1 eV on Pu)", "program": "dft", "known_error": "Its classing of a given order agreed with a second analysis for all 137 antiferromagnets in our tests, so it is as sure as the calculated order and structure."}, "notes": ["In the calculated order, spins are opposed in all of the Pu–Pu pairs at 4.42 Å and in all of the Np–Pu pairs at 4.43 Å. The real crystal's pattern can be another.", "The values leave out spin–orbit coupling.", "The remaining notes are on the crystal's structure and ground state.", "The moments on neptunium and plutonium are the spins alone, without the orbital moment, which opposes the spin and is usually as large or larger. The real moments on neptunium and plutonium, and their order, may be quite different, or they may vanish.", "r²SCAN+U can choose the wrong magnetic order, or give one to a crystal that really has none."], "structure": {"cell": {"a": 6.245, "c": 7.7}, "sites": [["Ba", "1a", 0, 0, 0], ["Ba", "2d", "1/3", "2/3", 0.334], ["Np", "1b", 0, 0, 0.5], ["Pu", "2d", "1/3", "2/3", 0.8335], ["O", "3e", 0.5, 0, 0], ["O", "6i", 0.1677, 0.8323, 0.6658]], "relaxed_in": "r²SCAN+U (U = 1 eV on Np and 1 eV on Pu)", "starting_structure": "a calculated one from the Alexandria database"}, "values": {"is_altermagnet": false, "largest_spin_moment_within_a_sphere_μB": 3.55}, "ground_state": {"method": "r²SCAN+U", "program": "dft", "energy_above_hull_meV_per_atom": 44, "magnetic_order": "antiferromagnetic"}, "notes_on_the_results": {"notes": ["It isn't an altermagnet, since a translation takes one spin's atoms to the other's, which makes the two spins' bands the same at every k-point. None of the orders that were searched is one."]}}